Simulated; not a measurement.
{"formula": "WAlB4", "space_group": "Immm", "property": "optical response and colour of a metal", "method": {"name": "r²SCAN", "program": "dft", "known_error": "In our tests on 21 metals, its reflectance near 633 nm missed the measured one by 4 percentage points in the median, but by 19 to 28 in copper, TiN and AuAl₂, and in an earlier test by 38 in VN."}, "notes": ["The spectrum is that of independent particles, without local fields or spin–orbit coupling. The free electrons' damping isn't calculated, but taken as 0.1 eV. The transitions between bands are smeared by 0.1 eV, and their lifetimes, which would smooth peaks and dips, are left out.", "A reflectance is a flat surface's at normal incidence, and the colour is that of its mirror reflection in daylight. They and ε are means over polarisations. The film is free-standing and has that mean ε, and the sunlight is AM1.5G. The sphere is far smaller than the wavelength, and a value for a range is a mean over photon energy.", "The lowest plasmon is taken as the first energy at which ε₁ rises through zero with an ε₂ under 2, or under 5 if that zero is sharp."], "structure": {"cell": {"a": 2.961, "b": 5.14, "c": 6.747}, "sites": [["W", "2a", 0, 0, 0], ["Al", "2c", 0.5, 0.5, 0], ["B", "8l", 0, 0.3359, 0.2436]], "relaxed_in": "r²SCAN", "starting_structure": "a calculated one from the Open Quantum Materials Database"}, "values": {"unscreened_plasma_energy_of_free_electrons_eV": 5.99, "least_unscreened_plasma_energy_over_polarisations_eV": 5.12, "polarisation_of_plasmon_and_onset": "along c", "lowest_plasmon_eV": null, "interband_onset_eV": null, "reflectance_percent": {"450 nm": 41, "550 nm": 40, "633 nm": 43, "650 nm": 46}, "permittivity_at_633_nm": {"ε1": 0.36, "ε2": 11}, "interband_ε2": {"0.5 eV": 40, "0.75 eV": 19, "1 eV": 17, "1.25 eV": 20, "1.5 eV": 16, "2 eV": 11, "3 eV": 12, "5 eV": 13}, "colour_CIELAB": {"L*": 70, "a*": 2, "b*": -1, "C*": 2}, "sunlight_absorbed_by_an_opaque_piece_percent": 45, "daylight_through_a_10_nm_film_percent": 36, "width_of_hyperbolic_range_eV": 0.0, "absorption_of_a_small_sphere_in_water_um2_per_um3": {"400 to 700 nm": 15, "700 to 1350 nm": 7.6}, "mean_interband_ε2_from_800_to_2500_nm": 20}, "ground_state": {"method": "r²SCAN", "program": "dft", "energy_above_hull_meV_per_atom": 113, "magnetic_order": "none"}, "notes_on_the_results": {"notes": ["The free electrons' plasma energy is 5.99 eV (5.1 along a, 6.0 along b and 6.8 along c). The plasmon is given for light polarised along c, where the crystal conducts best. That polarisation's ε₁ first rises through zero at 2.01 eV, but with an ε₂ of 12 that is too damped to count as a plasmon. That polarisation has no plasmon up to 23 eV.", "For light polarised along c, the ε₂ of the transitions between bands is already over 1 at 0.3 eV, the lowest energy that is looked at, so no onset is given.", "At 633 nm, by axis, ε is 2.0 + 9.2i along a, 0.35 + 13i along b and −1.3 + 12i along c. Depending on the polarisation, it reflects 37% along a, 46% along b and 48% along c, a contrast of 11 points.", "Between 0.5 and 5 eV, a small sphere of it in water absorbs with its most prominent peak at 1.96 eV, where its cross-section for each volume is 16 μm² per μm³ and ε is −1.3 + 12i for the polarisation that absorbs most. By 5 eV that cross-section has risen further, to 31. The sphere's plasmon needs ε₁ near −3.5 and a small ε₂.", "From 6.31 eV to 7.64 eV, ε₁ is negative for one polarisation and positive for another, and that is the widest of several such stretches. But to count as hyperbolic it has to be larger in size than ε₂ in both, and no such range is 0.05 eV wide. Within that stretch it comes nearest at 7.05 eV, where ε is 1.9 + 14i along a, 1.0 + 13i along b and −1.6 + 12i along c."]}, "run_times": {"this_property": ["r²SCAN single point with independent-particle optics (6 atoms, 1,215 k-points, 40 bands, k·p interpolation between the k-points): 42 s on 4 vCPUs (Intel Xeon)."]}}